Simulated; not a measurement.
{"formula": "BaAg2AlTe4", "space_group": "I-42m", "property": "Bader charges", "method": {"name": "r²SCAN+rVV10, with Bader's analysis of the density", "program": "our DFT code", "known_error": "In our tests on over 100 crystals, our DFT code's and VASP's mean charges of an element differed by 0.01 e in the median, and by about 0.3 e at most, in perchlorates, where our DFT code's match a calculation with all the electrons."}, "notes": ["A Bader charge is not an oxidation state: in a salt it's usually smaller, and in an alloy it also counts how the atoms share the space.", "Our own script averages the atoms' charges, and gives any maximum of the density on a bond between two like atoms of a non-metal or metalloid to those atoms.", "Electrons between the atoms, as in an electride, count as an atom's unless the density has a maximum there.", "The values leave out spin–orbit coupling."], "structure": {"cell": {"a": 7.619, "c": 8.601}, "sites": [["Ag", "4d", 0, 0.5, 0.25], ["Ba", "2a", 0, 0, 0], ["Al", "2b", 0, 0, 0.5], ["Te", "8i", 0.2015, 0.2015, 0.3317]], "relaxed_in": "r²SCAN+rVV10", "starting_structure": "a calculated one from the Alexandria database"}, "values": {"mean_charges_e": {"Ag": 0.19, "Ba": 1.42, "Al": 2.0, "Te": -0.95}, "mean_basin_volumes_Å3": {"Ag": 24.8, "Ba": 27.9, "Al": 7.9, "Te": 41.0}}, "ground_state": {"method": "r²SCAN+rVV10", "program": "our DFT code", "energy_above_hull_meV_per_atom": 52, "magnetic_order": "none"}, "run_times": {"this_property": ["Our DFT code, r²SCAN+rVV10 single point with Bader charges (8 atoms, 7×7×7 k-mesh): 62 s on 4 vCPUs (Intel Xeon)."]}}